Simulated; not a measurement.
{"formula": "VWSe2S2", "space_group": "P-6m2", "property": "magnetocrystalline anisotropy and orbital moments", "method": {"name": "r²SCAN with spin–orbit coupling, by second variation with a local stand-in for r²SCAN's exchange–correlation kernel in the spins' response", "program": "dft", "known_error": "Our tests hardly cover such a crystal, and so don't give its error."}, "notes": ["These values belong to the calculated collinear order, which may well not be the real one, and another order would have others.", "Orbital moments are means over a site's atoms, within atomic spheres, in second variation, and positive where parallel to the atom's spin.", "None of the insulators with first-row d³ or high-spin d⁵ ions that we set against measurement had a measured anisotropy over 0.3 meV per magnetic atom. Where the calculated one was larger, PBE and r²SCAN have differed by as much as a factor of two or three.", "The finest k-mesh has 3,456 points, with 74 empty bands and a smearing of 0.1 eV.", "The anisotropy is for 0 K, and includes the dipolar energy. We haven't tested the orbital moments against measurements.", "The remaining notes are on the crystal's structure and ground state.", "r²SCAN+rVV10 can choose the wrong magnetic order, or give one to a crystal that really has none."], "caution": "Some of these results are doubtful; see the notes after them.", "values": {"anisotropy_constant_MJ_per_m3": -0.72, "anisotropy_energy_meV_per_magnetic_atom": -0.51, "easy_plane_at_right_angles_to": "c", "direction_is_clear_of_the_known_error": null, "spin_magnetisation_T": 0.1, "orbital_moments_μB": {"spins along c": {"V": -0.007, "Se": 0.001}, "spins along a": {"V": 0.008, "Se": 0.002}}}, "structure": {"cell": {"a": 3.238, "c": 12.707}, "sites": [["V", "1a", 0, 0, 0], ["W", "1d", "1/3", "2/3", 0.5], ["Se", "2h", "1/3", "2/3", 0.1265], ["S", "2g", 0, 0, 0.3788]], "relaxed_in": "r²SCAN+rVV10", "starting_structure": "a calculated one, made by putting other elements into a structure from the Materials Project or the Crystallography Open Database and relaxing it with the learned potential PET-OMat"}, "ground_state": {"method": "r²SCAN+rVV10", "program": "dft", "energy_above_hull_meV_per_atom": 21, "magnetic_order": "ferromagnetic", "kind_of_order_is_decided_in_this_method": false}, "notes_on_the_results": {"notes": ["These values may be far off, even in sign, since it is an insulator whose V has 0 of one spin's d orbitals, and none of the other's, over 80% full.", "Spin–orbit coupling is added to the collinear state by second variation. In r²SCAN the spin moments within atomic spheres are V 0.99, Se −0.08 μB. Without spin–orbit coupling, and on a rough k-mesh, the gap is about 0.1 eV.", "The spins come out lying in the plane at right angles to c. Along c they cost 0.51 meV per magnetic atom more, so K = −0.72 MJ/m³, to within about 0.03 from the k-points and their smearing.", "In meV per magnetic atom, the energy along a less that along c is made of −0.50 from spin–orbit coupling in second variation and −0.01 from the dipolar fields of every atom's moment, an anion's too (without a sample's shape). Half the change in each element's spin–orbit energy is V −0.17, W +0.00, Se −0.31, S +0.00. That splits what two elements cause together equally between them, and would add up to the first part if second order were exact.", "The anisotropy field 2|K|/M would be 17.9 T, but no field, magnetic hardness or energy product is given as a value where μ₀M is under 0.2 T.", "The DFT code's own check of how the spins respond is poor here, so second variation may be far off a self-consistent result.", "The remaining notes are on the crystal's structure and ground state.", "The magnetic order is undecided, since the lowest states are too close to rank with confidence.", "The V ions lie on a symmetry axis and, by a rough count from the net moment, may have their d level partly filled, and no run started from a Jahn–Teller distortion that alternates from ion to ion. So r²SCAN+rVV10 could have missed a gap that needs such a distortion, or an order of the orbitals or charges.", "Calculated moments can open a gap as narrow as this crystal's in one that is really a metal, as r²SCAN's do in TaSe₂, though a real gap may also be wider."]}, "run_times": {"this_property": ["r²SCAN single point with force-theorem magnetic anisotropy (6 atoms, 432 k-points, spin-polarised): 60 s on 4 vCPUs (AMD EPYC).", "r²SCAN single point with force-theorem magnetic anisotropy (6 atoms, 432 k-points, 3,456-point k-mesh for the non-self-consistent bands, spin-polarised): 51 s on 16 vCPUs (AMD EPYC).", "pymatgen, Ewald sums of magnetic dipoles: 1 s on 4 vCPUs (Intel Xeon).", "Together these used 18 vCPU-minutes."]}}